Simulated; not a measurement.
{"formula": "Sr3Ca5", "space_group": "P4mm", "property": "magnetic moments under pressure", "method": {"name": "r²SCAN, from cells of slightly less and more volume with the shape and atoms relaxed, at 0 K", "program": "dft", "known_error": "In our tests of r²SCAN on three strongly magnetic metals, the net moment's fall with pressure was within 12% of the measured one in two of them, but three times too small in YFe₂, and in 29 crystals whose d ln m/d ln V was 1 or more, another meta-GGA found no magnetic order in half, and typically differed by a factor of two in the rest."}, "caution": "Some of these results are doubtful; see the notes after them.", "structure": {"cell": {"a": 5.807, "c": 11.373}, "sites": [["Sr", "1a", 0, 0, 0], ["Sr", "2c", 0.5, 0, 0.2702], ["Ca", "1a", 0, 0, 0.5265], ["Ca", "1b", 0.5, 0.5, 0.5272], ["Ca", "1b", 0.5, 0.5, 0.998], ["Ca", "2c", 0.5, 0, 0.7558]], "relaxed_in": "r²SCAN", "starting_structure": "a calculated one from the Alexandria database"}, "values": {"log_moment_slope_with_log_volume": -0.16, "hydrostatic_bulk_modulus_GPa": 15.1}, "ground_state": {"method": "r²SCAN", "program": "dft", "energy_above_hull_meV_per_atom": 22, "magnetic_order": "ferromagnetic", "kind_of_order_is_decided_in_this_method": false}, "notes_on_the_results": {"notes": ["With 2% less and more volume (steps of 0.02 in ln V), and the shape and atoms relaxed, in the same magnetic order, the pressure changes by +0.31 and −0.29 GPa, which is a bulk modulus of 15.1 GPa. Each 1% of volume changes a by 0.36% and c by 0.27%.", "The integral of the spin density's size, which is 0.15 μB per atom, changes by +0.33% when squeezed and by −0.32% when stretched, so d ln m/d ln V is −0.16. The net moment changes by +0.013 and −0.015 μB per formula unit.", "Its elastic constants didn't settle whether the structure is mechanically stable, and these results are for it with its symmetry kept.", "The remaining notes are on the crystal's structure and ground state.", "The magnetic order is undecided, since the lowest states are too close to rank with confidence. DFT often gives a metal weak moments that the real one lacks, so this one's may not be real."]}, "run_times": {"this_property": ["r²SCAN relaxation in a fixed cell, 7 runs (8 atoms, 216 k-points, spin-polarised): from 50 s to 80 s (both of those: 2 steps) on 16 vCPUs (Intel Xeon), summing to 7.5 min."]}}